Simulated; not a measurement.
{"formula": "Na3Mg2TcO6", "space_group": "C2/m", "property": "relaxed structure and formation energy", "method": {"name": "r²SCAN", "program": "dft", "known_error": "On oxides and halides in our tests, it missed measured formation enthalpies by 0.07 eV per atom and volumes by 1% on average. Its competing phases and elements may have used any of our builds. Put on one zero, their energies agreed within 0.13 meV per atom in nine of ten, but about one magnetic run in fifty ended in another state."}, "notes": ["A learned potential took the relaxation's first steps, and DFT finished it. No distortion of lower symmetry was looked for, except any that an order of spins or orbitals brings, so the crystal may be unstable against one.", "The hull is built from a list of measured and predicted phases of these elements, in the same method. Most of those were relaxed by a learned potential and then loosely by DFT, which in a few left the potential's cell as it was.", "In our tests the cohesive energies of 22 transition metals missed by 0.4 eV per atom on average, and a compound carries its elements' errors in proportion.", "The density takes Tc's mass number as 98.", "A label such as Na1 counts that element's sites, in the structure's order.", "The formation energy is relative to bcc Na, hcp Mg, hcp Tc and O₂ molecules.", "Our list of phases has no other structure of this formula, so none was compared.", "Technetium has no stable isotope, so this crystal is radioactive.", "r²SCAN can choose the wrong magnetic order, or give one to a crystal that really has none."], "caution": "Some of these results are doubtful; see the notes after them.", "values": {"formation_energy_eV_per_atom": -2.183, "energy_above_hull_meV_per_atom": 1, "cohesive_energy_eV_per_atom": 4.68, "band_gap_eV": 0.2, "gap_is_direct": false, "least_direct_gap_eV": 0.24, "density_g_per_cm3": 4.03, "volume_Å3_per_atom": 10.69, "magnetic_order": "ferromagnetic", "kind_of_order_is_decided_in_this_method": true, "net_moment_μB_per_formula_unit": 2.0, "dimensions_of_bonding": 3, "is_polar": false, "nearest_neighbours_Å": {"Tc–O": 1.96, "Mg–O": 2.09, "Na–O": 2.33}, "neighbours": {"Na1": "6 O (4 at 2.33 and 2 at 2.45 Å) [NaO₆ octahedron, angles 77 to 103°]", "Na2": "6 O (2 at 2.33, 2 at 2.36 and 2 at 2.40 Å) [NaO₆ octahedron, angles 76 to 101°]", "Mg": "6 O (2 at 2.09, 2 at 2.10 and 2 at 2.12 Å) [MgO₆ octahedron, angles 80 to 96°]", "Tc": "6 O (2 at 1.96 and 4 at 2.00 Å) [TcO₆ octahedron, angles 86 to 94°]", "O1": "1 Tc at 1.96 Å, 2 Mg at 2.12 Å and 3 Na (2 at 2.36 and 1 at 2.45 Å)", "O2": "1 Tc at 2.00 Å, 2 Mg at 2.09 and 2.10 Å and 3 Na (2 at 2.33 and 1 at 2.40 Å)"}, "shortest_distances_of_other_pairs_Å": {"Na–Na": 3.0, "Mg–Mg": 3.03, "Mg–Tc": 3.04, "Na–Mg": 3.17, "Na–Tc": 3.19}, "lowest_mixture_of_other_formulas": [{"formula": "Na4TcO5", "space_group": "P-1", "share_of_atoms": 0.417, "formation_energy_eV_per_atom": -1.772, "structure_is_by_analogy": true}, {"formula": "MgO", "space_group": "Fm-3m", "share_of_atoms": 0.333, "formation_energy_eV_per_atom": -2.973, "structure_is_from": "the Materials Project"}, {"formula": "Na2TcO3", "space_group": "C2/m", "share_of_atoms": 0.25, "formation_energy_eV_per_atom": -1.815, "structure_is_by_analogy": true}], "energy_above_that_mixture_meV_per_atom": 1}, "structure": {"cell": {"a": 5.257, "b": 9.167, "c": 5.605, "beta": 108.27}, "sites": [["Na", "2a", 0, 0, 0], ["Na", "4g", 0, 0.3292, 0], ["Mg", "4h", 0, 0.1681, 0.5], ["Tc", "2d", 0, 0.5, 0.5], ["O", "4i", 0.2543, 0, 0.7003], ["O", "8j", 0.2265, 0.3411, 0.7042]], "relaxed_in": "r²SCAN", "before_relaxation": {"source": "a calculated one from the Alexandria database", "space_group": "C2/m", "cell": {"a": 5.342, "b": 9.26, "c": 5.69, "beta": 108.34}, "sites": [["Na", "2a", 0, 0, 0], ["Na", "4g", 0, 0.3305, 0], ["Mg", "4h", 0, 0.1669, 0.5], ["Tc", "2d", 0, 0.5, 0.5], ["O", "4i", 0.2518, 0, 0.701], ["O", "8j", 0.226, 0.3416, 0.7028]]}}, "notes_on_the_results": {"notes": ["Through its 6 O, each Na shares edges with 6 Na, 4 Mg and 2 Tc, and corners with 4 Mg and 2 Tc. Through its 6 O, Mg shares edges with 6 Na, 3 Mg and 3 Tc, and corners with 6 Na. Through its 6 O, Tc shares edges with 6 Na and 6 Mg, and corners with 6 Na.", "A distortion to a lower symmetry strains the crystal by up to 0.6% and shifts atoms by up to 0.03 Å, which is averaged out in the structure that is given. Before that averaging, Tc has 6 O (2 at 1.96, 2 at 1.97 and 2 at 2.03 Å).", "The band gap is indirect, from the zone-boundary point k = (0.5, 0.5, 0) to a point near k = (0.23, 0.8, 0.34). Both edges of the gap belong to the majority spin. The least direct gap within one spin lies at a point near k = (0.18, 0.78, 0.37). Here k is in the reciprocal axes of the conventional cell.", "Without a U, the gap in r²SCAN of a compound with moments on an open d shell can be several times too narrow."]}, "run_times": {"relaxation_and_ground_state": ["The learned potential PET-MAD, first guess at the structure, which DFT may not use (12 atoms): 9 s on 4 vCPUs (AMD EPYC).", "r²SCAN single point, 2 runs (12 atoms): 19 s (80 k-points, spin-polarised) and 20 s (240 k-points, light settings) on 4 vCPUs (Intel Xeon).", "r²SCAN single point, 13 runs (spin-polarised): from 6 s (12 atoms, 240 k-points, light settings) to 30 s (48 atoms, 60 k-points, light settings) on 16 vCPUs (AMD EPYC), summing to 2.9 min.", "r²SCAN relaxation, 3 runs (spin-polarised): from 17 s (24 atoms, 84 k-points, 7 steps) to 33 s (24 atoms, 168 k-points, 6 steps) on 16 vCPUs (AMD EPYC), summing to 71 s.", "r²SCAN single point with band energies, 2 runs (12 atoms, 7×7×7 k-mesh, spin-polarised): 15 s (bands at 31 k-points) and 19 s (bands at 487 k-points) on 16 vCPUs (AMD EPYC).", "Together these used 77 vCPU-minutes."]}}